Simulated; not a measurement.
{"formula": "C18H10S2", "space_group": "P2_1/c", "property": "orbital make-up of the electronic states", "method": {"name": "r²SCAN+rVV10, with Löwdin's projections of the states", "program": "our DFT code", "known_error": "In our tests on 61 crystals, our DFT code and VASP agreed within 0.05 eV on a centre and 1 point on a share nine times in ten, but another choice of orbitals often changes a share by 10 to 60% of itself, and typically moves a centre by 0.1 eV, or by 0.3 for an early metal's d and 0.7 for a metal's p."}, "notes": ["Our DFT code projects the states on free atoms' orbitals, made orthogonal by Löwdin's method, and our own script averages over energy, so counts and shares are approximate.", "A shell's centre is the mean energy of the middle 80% of its filled states, over all its element's atoms, and its marks are the means around their 10% and 90% points. Its count includes its share of the bonds, so a formally empty shell has one too.", "Energies are from the valence-band top, and states are counted down to −12 eV, or −17 for C 2p and S 3p. A shell may have gaps between its marks, so its centre is a mean and needn't be a level. Weight in a distant band can pull a mark far out, and the centre too.", "The shares of the highest filled and the lowest empty state are means over any states that are degenerate with them. Those within 0.3 eV can differ, since a flatter band nearby can outweigh that state.", "The rest of the states lies in shells that aren't named, such as most elements' outer s, or in no orbital, as between the atoms.", "The remaining notes are on the crystal's structure and ground state.", "In a crystal of molecules, the gap in r²SCAN+rVV10 was typically 35 to 45% narrower than by G₀W₀ in our tests."], "structure": {"cell": {"a": 12.434, "b": 3.916, "c": 14.842, "beta": 121.82}, "sites": [["C", "4e", 0.0326, 0.1768, 0.4359], ["C", "4e", 0.0924, 0.5757, 0.1064], ["C", "4e", 0.1265, 0.1043, 0.5406], ["C", "4e", 0.1911, 0.6391, 0.2129], ["C", "4e", 0.2547, 0.2075, 0.5833], ["C", "4e", 0.3161, 0.5364, 0.2532], ["C", "4e", 0.3341, 0.7127, 0.9022], ["C", "4e", 0.3467, 0.1394, 0.6857], ["C", "4e", 0.3969, 0.6253, 0.362], ["H", "4e", 0.0582, 0.1805, 0.8872], ["H", "4e", 0.2763, 0.1505, 0.0318], ["H", "4e", 0.3718, 0.6143, 0.9813], ["H", "4e", 0.4434, 0.2226, 0.7175], ["H", "4e", 0.4972, 0.5687, 0.4086], ["S", "4e", 0.1754, 0.6632, 0.8091]], "relaxed_in": "r²SCAN+rVV10", "starting_structure": "a measured one from the Crystallography Open Database"}, "values": {"filled_shells": {"C 2p": {"electrons_per_atom": 3.1, "centre_eV": null, "lower_mark_eV": null, "upper_mark_eV": -1.5}, "H 1s": {"electrons_per_atom": 0.7, "centre_eV": -6.7, "lower_mark_eV": -10.4, "upper_mark_eV": -3.9}, "S 3p": {"electrons_per_atom": 3.9, "centre_eV": -4.09, "lower_mark_eV": -8.8, "upper_mark_eV": -1.2}}, "shares_within_0.3_eV_of_the_valence_band_top_percent": {"C 2p": 96, "S 3p": 3, "the rest": 1}, "shares_within_0.3_eV_of_the_conduction_band_bottom_percent": {"C 2p": 86, "S 3p": 9, "H 1s": 1, "the rest": 4}, "shares_of_the_highest_filled_state_percent": {"C 2p": 94, "S 3p": 4, "the rest": 2}, "shares_of_the_lowest_empty_state_percent": {"C 2p": 86, "S 3p": 9, "H 1s": 1, "the rest": 4}}, "ground_state": {"method": "r²SCAN+rVV10", "program": "our DFT code", "energy_above_hull_meV_per_atom": 159, "magnetic_order": "none"}, "notes_on_the_results": {"notes": ["Part of C 2p lies far down, among the s bands, which pull its lower mark down to −12.3 eV, and can pull its centre too, which comes out at −5.85 eV, so neither is given as a value."]}, "run_times": {"this_property": ["Our DFT code, r²SCAN+rVV10 single point with density of states (60 atoms, 63 k-points, 350-point k-mesh for the density of states): 96 s on 16 vCPUs (AMD EPYC)."]}}